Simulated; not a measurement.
{"formula": "MnPd6Zn", "space_group": "P4/mmm", "property": "magnetic moments under pressure", "method": {"name": "r²SCAN, from cells of slightly less and more volume with the shape and atoms relaxed, at 0 K", "program": "dft", "known_error": "In our tests of r²SCAN on three strongly magnetic metals, the net moment's fall with pressure was within 12% of the measured one in two of them, but three times too small in YFe₂, and in 29 crystals whose d ln m/d ln V was 1 or more, another meta-GGA found no magnetic order in half, and typically differed by a factor of two in the rest."}, "notes": ["The remaining notes are on the crystal's structure and ground state.", "r²SCAN can give a metal moments that are too large, or that the real one lacks, and can choose the wrong order."], "values": {"log_moment_slope_with_log_volume": 0.28, "hydrostatic_bulk_modulus_GPa": 166}, "structure": {"cell": {"a": 3.891, "c": 7.749}, "sites": [["Mn", "1a", 0, 0, 0], ["Pd", "1c", 0.5, 0.5, 0], ["Pd", "1d", 0.5, 0.5, 0.5], ["Pd", "4i", 0, 0.5, 0.2516], ["Zn", "1b", 0, 0, 0.5]], "relaxed_in": "r²SCAN", "starting_structure": "a calculated one from the Alexandria database"}, "ground_state": {"method": "r²SCAN", "program": "dft", "energy_above_hull_meV_per_atom": 24, "magnetic_order": "antiferromagnetic"}, "notes_on_the_results": {"notes": ["With 2% less and more volume (steps of 0.02 in ln V), and the shape and atoms relaxed, in the same magnetic order, the pressure changes by +3.49 and −3.14 GPa, which is a bulk modulus of 166 GPa. Each 1% of volume changes a by 0.33% and c by 0.34%.", "The integral of the spin density's size, which is 0.66 μB per atom, changes by −0.57% when squeezed and by +0.56% when stretched, so d ln m/d ln V is 0.28."]}, "run_times": {"this_property": ["r²SCAN relaxation in a fixed cell, 7 runs (16 atoms, 392 k-points, spin-polarised): from 21 s (1 step) to 66 s (3 steps) on 16 vCPUs (AMD EPYC), summing to 4.5 min."]}}